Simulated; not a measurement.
{"subject": "Segregation of Li to the coincidence interface of Cu(111) with Ru(0001)", "series": ["Guests at the coincidence interface of Cu(111) with Ru(0001), in which the guest changes", "Li at the interfaces of Cu (fcc), in which the other material or the faces that meet changes"], "method": "Plane-wave PAW r²SCAN, at a cutoff of 450 eV, with no spin–orbit coupling, zero-point energy or entropy. The periodic cell has 139 sites and one guest for every 0.72 nm² of the interface, 9.1 Å from its images. Its size is fixed, and its second interface, whose atoms are held, is 14.7 Å away across the Cu. The learned potential PET-MAD proposed forms at the interface from 25 starts. r²SCAN relaxed 7 of those forms, mostly the likeliest to be lowest. The perfect crystal, in a cell of 108 sites, was searched likewise. The starts had the guest both on sites and in holes, and an atom that it replaces goes to the perfect crystal. A guest beside a vacancy wasn't tried, and a large one may lie lower there. Nor was it tried on the sites of the Ru or inside that, where it may lie lower. Relaxations ran to 0.015 eV/Å, looser than the program's default, on 6 k-points with a Gaussian smearing of 0.25 eV. Each energy is a single point on 35 k-points, at a smearing of 0.15 eV, with a search for lower electronic states, extrapolated to no smearing. In those the program solves a few k-points and interpolates to the rest, which isn't its default, and the search's trials take a coarser mesh. The other cells' meshes are about as dense. The other methods are such single points on r²SCAN's lowest structures, scaled to their own volume of Cu: PBEsol (360 eV, lengths × 0.9964) and RPBE (360 eV, lengths × 1.0269). Neighbours are an element's atoms up to 1.25 times as far as its nearest. A segregation energy is a form's energy less that of the guest's lowest form in the perfect crystal, so a negative one means that the interface binds it. Whether the guest would dissolve or precipitate isn't tested.", "known_errors": "In our tests on 6 cases at interfaces, twice the area moved the lowest segregation energy by 0.04 eV on average (8% of the mean size, and at most 0.11 eV), and the change in the work of separation by 0.07 eV on average (8% of the mean size, and at most 0.18 eV). Harder searches on other potentials found a form over 0.05 eV lower, in the bulk or at the interface, in none of 20 random cases, and on the faces in 4 of 20. None of those tests had a compound wire or SiO2. ", "lab_check": "Too few measurements could be compared to pass or fail our segregation energies at interfaces. Against the only one, a loosely measured enthalpy at Al's interface with Al₂O₃, r²SCAN bound the guest too weakly, by 57% of the measured size.", "clean_interface": {"method": "r²SCAN", "surface_cells_of_wire_and_partner": [13, 12], "angle_between_their_shortest_lattice_vectors_deg": 16.1, "wire_strain_percent": 0, "partner_principal_strains_percent": [-2.7, -2.7], "wire_thickness_A": 14.7, "partner_thickness_A": 8.7, "wire_atoms_in_a_full_layer": 13, "wire_atoms_added_at_the_interface": 0, "wires_outer_layers": [{"atoms": 13, "spacing_from_the_partners_first_layer_A": 2.29}], "pairs_across_the_interface": {"Cu-Ru": {"shortest_A": 2.47, "within_3.34_A": {"pairs_per_nm2": 58.4, "mean_A": 2.85}}}, "work_of_separation_J_m2": 3.27, "work_of_parting_one_layer_within_the_wire_J_m2": 3.22, "found_by": "learned potentials' searches over translations and the number of the wire's atoms, with the lowest forms relaxed in r²SCAN. The orientation and termination were chosen, and the interface was kept sharp."}, "in_the_perfect_crystal": [{"form": "in place of Cu", "r²SCAN": {"site_without_the_guest": {"neighbours": "12 Cu at a mean 2.53 Å", "Voronoi_volume_A3": 11.4}, "guest_to_neighbours_A": {"Cu": [2.53, 2.54, 2.54, 2.54, 2.54, 2.54, 2.54, 2.54, 2.54, 2.54, 2.54, 2.54]}, "guest_Voronoi_volume_A3": 11.5, "largest_move_of_the_host_A": 0.02, "guest_Bader_charge_e": 0.84}}], "at_the_interface": [{"form": "in place of Cu, 1.2 Å from the plane (the roomiest site)", "such_places_per_nm2": 4.17, "r²SCAN": {"site_without_the_guest": {"neighbours": "9 Cu at a mean 2.52 Å and 1 Ru at a mean 2.47 Å", "Voronoi_volume_A3": 12.2}, "guest_to_neighbours_A": {"Cu": [2.45, 2.46, 2.5, 2.53, 2.53, 2.54, 2.57, 2.61, 2.62], "Ru": [2.46]}, "guest_Voronoi_volume_A3": 12.4, "largest_move_of_the_host_A": 0.06, "guest_Bader_charge_e": 0.84, "segregation_energy_eV": -0.15}}, {"form": "in place of Cu, 1.1 Å from the plane", "such_places_per_nm2": 4.17, "r²SCAN": {"site_without_the_guest": {"neighbours": "9 Cu at a mean 2.53 Å and 3 Ru at a mean 2.80 Å", "Voronoi_volume_A3": 12.2}, "guest_to_neighbours_A": {"Cu": [2.44, 2.45, 2.49, 2.5, 2.52, 2.62, 2.62, 2.62, 2.63], "Ru": [2.48, 2.9]}, "guest_Voronoi_volume_A3": 12.3, "largest_move_of_the_host_A": 0.17, "guest_Bader_charge_e": 0.84, "segregation_energy_eV": -0.09}}, {"form": "in place of Cu, 1.1 Å from the plane", "such_places_per_nm2": 4.17, "r²SCAN": {"site_without_the_guest": {"neighbours": "9 Cu at a mean 2.54 Å and 3 Ru at a mean 2.81 Å", "Voronoi_volume_A3": 12.2}, "guest_to_neighbours_A": {"Cu": [2.4, 2.42, 2.52, 2.52, 2.58, 2.59, 2.62, 2.62, 2.65], "Ru": [2.54, 2.71]}, "guest_Voronoi_volume_A3": 12.3, "largest_move_of_the_host_A": 0.12, "guest_Bader_charge_e": 0.84, "segregation_energy_eV": -0.07}}, {"form": "in place of Cu, 1.1 Å from the plane", "such_places_per_nm2": 4.17, "r²SCAN": {"site_without_the_guest": {"neighbours": "9 Cu at a mean 2.54 Å and 3 Ru at a mean 2.73 Å", "Voronoi_volume_A3": 12.2}, "guest_to_neighbours_A": {"Cu": [2.39, 2.52, 2.52, 2.55, 2.58, 2.58, 2.59, 2.59, 2.62], "Ru": [2.55, 2.78, 2.93]}, "guest_Voronoi_volume_A3": 12.3, "largest_move_of_the_host_A": 0.11, "guest_Bader_charge_e": 0.84, "segregation_energy_eV": -0.05}}, {"form": "in place of Cu, 3.2 Å from the plane", "such_places_per_nm2": 4.17, "r²SCAN": {"site_without_the_guest": {"neighbours": "12 Cu at a mean 2.54 Å", "Voronoi_volume_A3": 11.5}, "guest_to_neighbours_A": {"Cu": [2.5, 2.52, 2.52, 2.53, 2.53, 2.55, 2.56, 2.56, 2.56, 2.57, 2.57, 2.59]}, "guest_Voronoi_volume_A3": 11.7, "largest_move_of_the_host_A": 0.05, "guest_Bader_charge_e": 0.84, "segregation_energy_eV": -0.02}}, {"form": "in place of Cu, 3.3 Å from the plane (the tightest site)", "such_places_per_nm2": 1.39, "r²SCAN": {"site_without_the_guest": {"neighbours": "12 Cu at a mean 2.52 Å", "Voronoi_volume_A3": 11.3}, "guest_to_neighbours_A": {"Cu": [2.5, 2.5, 2.5, 2.51, 2.51, 2.52, 2.53, 2.53, 2.53, 2.57, 2.57, 2.58]}, "guest_Voronoi_volume_A3": 11.4, "largest_move_of_the_host_A": 0.05, "guest_Bader_charge_e": 0.84, "segregation_energy_eV": 0.0}}], "lowest_form": {"segregation_energy_eV": {"r²SCAN": -0.15, "PBEsol": -0.13, "RPBE": -0.11}, "agreement": "The methods agree on the sign. In r²SCAN, PBEsol and RPBE the interface binds the guest. They span 0.04 eV, or 27% of the largest."}, "cohesion": {"method": "The cell is parted between its two materials by 13 Å of vacuum, with a dipole correction, and relaxed. The change in the work of separation is the guest's energy on the faces less that in its lowest form at the interface (Rice and Wang's measure), so a positive one strengthens it and a negative one embrittles it. This is ideal brittle parting, with no plasticity, and it matters only as far as the guest gathers there. r²SCAN relaxed 7 of the potential's forms on the faces. The two materials stay joined at the cell's second interface.", "lab_check": "This sort missed its lab check, of the sign of a guest's effect on adhesion. With the guest in the lowest form that counted on either face, r²SCAN (in some cases r²SCAN+rVV10) had the right sign in 12 of 13 cases where it lowers a measured adhesion, and in 6 of 11 where it raises one (3 of 11 before we found values on oxides' faces unsound, and stopped counting them). With the guest kept on the wire's face those were 9 of 13 and 9 of 11. Most of the measurements are loose, and a bare face can be far more reactive than a real one.", "doubts": ["Some of these results are doubtful; see the notes after them."], "with_the_guest_on_the_face_of_the_wire": {"form": "added, 2.1 Å beyond the outermost plane of the face of Cu", "r²SCAN": {"guest_to_neighbours_A": {"Cu": [2.57, 2.57, 2.58]}, "largest_move_of_the_host_A": 0.05, "guest_Bader_charge_e": 0.9, "change_in_work_function_eV": -1.4, "segregation_energy_eV": -0.8}, "change_in_work_of_separation_eV_per_guest": {"r²SCAN": -0.65, "PBEsol": -0.64, "RPBE": -0.26}, "at_this_coverage": {"r²SCAN": {"J_m2": -0.14, "percent_of_the_clean_work": -4.4}}, "agreement": "The methods agree on the sign. In r²SCAN, PBEsol and RPBE it lowers the work of this parting, which isn't the easiest. They span 0.39 eV, or 60% of the largest."}, "with_the_guest_on_the_face_of_the_other_material": {"form": "added, 2.3 Å beyond the outermost plane of the face of Ru", "r²SCAN": {"guest_to_neighbours_A": {"Ru": [2.75, 2.75, 2.76]}, "largest_move_of_the_host_A": 0.03, "guest_Bader_charge_e": 0.9, "change_in_work_function_eV": -1.41, "segregation_energy_eV": -1.06}, "change_in_work_of_separation_eV_per_guest": {"r²SCAN": -0.91, "PBEsol": -0.92, "RPBE": -0.55}, "at_this_coverage": {"r²SCAN": {"J_m2": -0.2, "percent_of_the_clean_work": -6.2}}, "agreement": "The methods agree on the sign. In r²SCAN, PBEsol and RPBE it lowers the work of separation of the interface. They span 0.37 eV, or 40% of the largest."}, "notes_on_the_results": {"doubts": ["The clean Cu parts more easily within itself, so this isn't where the joint would break, and its own atoms may also gain by staying on the other face."]}}, "structure": {"about": "The lowest form at the interface, relaxed in r²SCAN, in Å, from the guest outwards. The interface is normal to z.", "cell": [[8.849, 2.189, 0.0], [-6.32, 6.568, 0.0], [0.0, 0.0, 23.36]], "atoms": "Li 0.00 0.00 0.00; Cu -0.07 -1.39 -2.01; Ru -0.31 0.48 2.39; Cu 1.32 -2.07 0.07; Cu -1.29 -2.14 0.10; Cu 1.19 0.85 -2.06; Cu 2.52 0.26 -0.02; Cu 1.05 2.32 -0.03; Cu -1.35 0.83 -2.02; Cu -2.60 0.05 0.09; Cu -1.43 2.19 0.06; Ru 0.31 -2.11 2.35; Ru 2.21 -0.33 2.36; Cu 2.45 -1.32 -2.00; Ru -2.20 -1.36 2.35; Cu -2.57 -1.35 -1.98; Cu -0.14 3.03 -2.02; Ru 1.65 2.26 2.36; Ru -2.81 1.20 2.34; Ru -0.89 3.02 2.36; Cu 1.18 -3.55 -1.97; Cu 3.74 -2.01 0.10; Cu 1.18 -0.63 -4.08; Cu -1.37 -3.56 -1.98; Cu -1.34 -0.62 -4.06; Cu 3.75 0.88 -2.02; Cu 2.43 3.04 -2.01; Cu -0.09 1.57 -4.08; Cu -3.85 0.85 -1.97; Cu -2.63 3.05 -1.97; Cu -3.87 2.29 0.13; Ru 0.76 -0.66 4.46; Ru 2.85 -2.86 2.35; Ru -1.77 0.08 4.47; Ru -1.52 -3.93 2.36; Ru 0.14 1.91 4.45; Cu -0.09 -2.83 -4.06; Cu 5.00 0.18 0.11; Cu 2.46 1.57 -4.09; Cu -2.61 1.58 -4.06; Cu -5.22 0.23 0.08; Ru -1.14 -2.48 4.49; Ru -4.70 -0.69 2.36; Ru 2.67 1.17 4.45; Ru 4.77 -1.05 2.37; Cu 2.43 -2.81 -4.05; Cu 4.97 -1.32 -1.98; Cu 3.71 -0.61 -4.06; Cu -2.61 -2.81 -4.05; Cu -3.85 -0.61 -4.06; Cu 1.17 3.75 -4.06; Ru 1.39 -3.21 4.48; Ru -2.39 2.64 4.47; Ru 3.29 -1.38 4.48; Ru -3.66 -1.75 4.50; Ru -5.32 1.89 2.35; Cu -0.08 0.11 -6.14; Ru -4.29 0.80 4.47; Cu 6.16 -2.11 0.11; Cu 1.17 -2.09 -6.13; Cu -1.35 -2.09 -6.11; Cu 2.44 0.10 -6.13; Ru -0.28 0.45 6.61; Cu -2.60 0.11 -6.12; Cu 1.18 2.29 -6.14; Cu -1.35 2.31 -6.13; Cu -5.13 1.56 -4.05; Cu -6.45 2.34 0.10; Ru 0.34 -2.11 6.63; Ru 2.23 -0.28 6.61; Cu 4.96 -2.80 -4.06; Ru -2.18 -1.38 6.65; Ru 1.60 2.26 6.61; Ru -2.81 1.18 6.63; Ru -0.93 3.00 6.63; Cu 3.70 -2.08 -6.12; Cu -3.88 2.30 -6.13; Ru 5.82 -2.10 4.49; Ru 2.86 -2.83 6.63; Cu 4.97 0.11 -6.11; Ru -1.56 -3.94 6.65; Cu -5.13 0.10 -6.13; Ru -4.72 -0.64 6.63; Ru 4.76 -1.01 6.65; Cu -0.10 -1.36 -8.19; Ru -6.82 1.54 4.47; Cu 1.18 0.83 -8.20; Cu -1.35 0.85 -8.19; Cu 2.42 -1.37 -8.19; Cu -2.61 -1.35 -8.17; Cu -0.08 3.02 -8.19; Ru -5.35 1.90 6.63; Ru 0.78 -0.66 8.74; Ru -1.73 0.08 8.75; Ru 0.10 1.90 8.74; Cu 6.23 -2.08 -6.11; Cu -1.34 -3.56 -8.17; Cu 1.17 -3.56 -8.20; Cu 3.71 0.82 -8.19; Cu 2.46 3.00 -8.19; Cu -3.87 0.83 -8.20; Cu -2.62 3.03 -8.20; Cu -6.40 2.28 -6.12; Ru -1.11 -2.51 8.74; Ru 2.65 1.21 8.74; Ru 3.28 -1.34 8.75; Ru 1.39 -3.22 8.76; Ru -2.43 2.65 8.76; Ru -3.64 -1.70 8.74; Cu 4.96 -1.36 -8.17; Ru -4.28 0.83 8.76; Cu -1.37 -0.59 -10.23; Cu 1.15 -0.63 -10.27; Cu -0.07 1.57 -10.27; Cu -0.09 -2.81 -10.24; Cu 2.45 1.53 -10.27; Ru 5.77 -2.10 8.74; Cu -2.61 1.58 -10.29; Cu -2.61 -2.82 -10.18; Cu 3.67 -0.67 -10.23; Cu 2.42 -2.83 -10.29; Cu 1.23 3.73 -10.23; Cu -3.89 -0.65 -10.24; Cu -0.14 0.14 10.99; Ru -6.85 1.52 8.75; Cu 2.43 0.01 10.99; Cu 1.16 -2.04 11.01; Cu 1.25 2.30 10.99; Cu -1.28 2.26 11.01; Cu -2.75 0.08 11.04; Cu -1.43 -1.99 11.13; Cu -5.13 1.54 -10.29; Cu 4.99 -2.83 -10.24; Cu -3.88 2.28 10.98; Cu 3.78 -2.22 11.04; Cu 4.92 -0.04 11.13; Cu -5.19 0.04 11.01; Cu -6.34 2.40 11.04; Cu 6.37 -2.09 11.13"}, "run_times": ["relaxations with the learned potential PET-MAD, which propose the guest's sites, 3 runs (108 to 139 atoms): 84 to 274 s each on 16 vCPUs (AMD EPYC).", "r²SCAN relaxation, 14 runs (108 to 139 atoms): 91 to 590 s each on 8 vCPUs (AMD EPYC, AMD EPYC 9755, Intel Xeon).", "r²SCAN single point, with a search for lower electronic states, in the DFT code, 3 runs (108 to 139 atoms): 354 to 867 s each on 16 vCPUs (AMD EPYC, Intel Xeon).", "PBEsol stresses of the perfect crystal, for its lattice, in the DFT code (1 atoms): 4 s on 16 vCPUs (AMD EPYC).", "PBEsol single point, with a search for lower electronic states, in the DFT code, 2 runs (108 atoms): 319 to 1,372 s each on 8 vCPUs (AMD EPYC, Intel Xeon).", "RPBE stresses of the perfect crystal, for its lattice, in the DFT code (1 atoms): 5 s on 16 vCPUs (AMD EPYC).", "RPBE single point, with a search for lower electronic states, in the DFT code, 2 runs (108 atoms): 466 to 892 s each on 8 vCPUs (AMD EPYC, Intel Xeon).", "r²SCAN single point, with a search for lower electronic states, in the DFT code, 11 runs (139 to 140 atoms): 56 to 89 s each on one H100.", "PBEsol single point, with a search for lower electronic states, in the DFT code (139 atoms): 514 s on 16 vCPUs (Intel Xeon).", "PBEsol single point, with a search for lower electronic states, in the DFT code, 4 runs (139 to 140 atoms): 26 to 42 s each on one H100.", "RPBE single point, with a search for lower electronic states, in the DFT code (139 atoms): 800 s on 16 vCPUs (AMD EPYC 9755).", "RPBE single point, with a search for lower electronic states, in the DFT code, 2 runs (139 atoms): 28 to 43 s each on one H200.", "r²SCAN relaxation, 5 runs (139 to 140 atoms): 208 to 836 s each on 16 vCPUs (AMD EPYC, AMD EPYC 9755, Intel Xeon Platinum 8488C).", "r²SCAN relaxation, 3 runs (139 to 140 atoms): 15 to 17 s each on one H100.", "PBEsol single point, with a search for lower electronic states, in the DFT code (139 atoms): 40 s on one H200.", "RPBE single point, with a search for lower electronic states, in the DFT code, 3 runs (139 to 140 atoms): 37 to 45 s each on one H100."]}